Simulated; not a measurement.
{"material": "amorphous SiO₂/largely crystalline HfO₂ with an oxide layer of Sr, at 10.9×10¹⁴ cations/cm²", "family": "thinner and thicker dipole layers between amorphous silica and largely crystalline hafnia", "design": {"dopant": "Sr", "codopant": null, "share": 50, "cations": 12}, "added_cations_1e14_per_cm2": {"Sr": 10.88}, "method": "Learned potentials made this structure. NEP89 quenched the two films, and PET-MAD relaxed them, and then, with every mass set to 25 u, melted the middle of the stack at 5000 K, held it at 3200 K for 4.5 ps, cooled it to 1400 K in 9 ps and then to 100 K, and relaxed it. r²SCAN at 500 eV (PAW, Γ point, dipole correction) then relaxed it for up to 12 steps, towards 0.12 eV/Å. Atoms tagged 0 stayed where the potentials put them, and those tagged 2 moved as one body. The undoped stacks' and crystalline oxides' values were calculated beforehand in the DFT code, with the same PAW files. A threshold shift is the vacuum step of a blank, which is the same stack with a layer of HfO₂, less this stack's. The blank's layer has as many cations as this one. What HSE06 adds to the blank is taken from a blank with eight. No cell was tested for whether bonds still join the silica to the hafnia.", "check_against_measurements": "At this dose the method failed its check. With La, Al and Y, mean shifts from the blank were 0.37 V off, where predicting no shift gives 0.29, though the three came out in the measured order. From the stack with no layer, which wasn't the check's zero, they were 0.20 V off. The measured values were interpolated or scaled from other doses, and the other elements and quantities are unchecked at this one. Measured with Sr alone, in other stacks: the most negative of five caps of unknown dose (Kirsch et al., Applied Physics Letters, 2008), whose shifts were 0.25 to 0.6 V in size (Sivasubramani et al., VLSI Symposium 2007).", "limits": "There is no silicon channel, gate metal or fixed charge, and the layer was put at the interface by hand. The potentials have no explicit long-range electrostatics. PET-MAD's energies favour large dipoles more than r²SCAN's do, so it probably exaggerates differences between layers. The slab's free faces can set its gap. The melt's height is fixed by an assumed volume for each oxide, which the added thickness mostly repeats.", "note": "This is one small glass. Its step scatters from glass to glass by 0.6 to 1.2 V, depending on the layer, so only the mean of many is a prediction. A state's shares are as the DFT code divides it among the atoms, and another division would give other shares.", "zero_of_the_shifts": "The blank only adds HfO₂ to HfO₂, which should shift nothing, yet its vacuum step lies 0.41 ± 0.05 V from that of the stack with no layer, for an unknown cause. So the zero of these shifts is unsure by about that much, and those from the blank were mostly more negative than the measured ones.", "threshold_shift_of_all_cells_V": {"mean": -1.608, "standard_error": 0.092, "cells": 128, "mean_from_the_stack_with_no_layer": -1.198}, "r2SCAN": {"vacuum_step_hafnia_less_silica_eV": -0.09, "slab_gap_eV": 4.019, "highest_filled_state_shares": {"Si": 0.0, "O": 0.94, "Hf": 0.05, "Sr": 0.01}, "lowest_empty_state_shares": {"Si": 0.17, "O": 0.68, "Hf": 0.0, "Sr": 0.15}, "threshold_shift_V": -2.471, "largest_force_left_eV_per_angstrom": 0.06, "dopants": {"Sr": {"effective_coordination_number": 5.2, "oxygen_bond_angstrom": 2.549, "share_of_its_oxygens_on_Si": 0.68, "share_of_its_oxygens_on_Hf": 0.41}}, "Si_O_Si_bridges": 37, "oxygens_on_one_Si": 22, "O_O_bonds": 0}, "structure_from_the_learned_potentials": {"cell_angstrom": [10.5, 10.5, 30.0], "elements": "Si O O O O O Si Si Si O O Si O O O O Si O Si O O Si Si O O O Si O O Si O O Si Si O Si O Si O O Si Si Si O O O O O Si O O O O O O O O O Si O O O Si O Si O Si O O O Si O Hf Hf Hf O O O O O O O O O O O O Hf Hf Hf O O Hf Hf Hf O Hf Hf O Hf Hf O O O O O Hf O O O Hf Hf O Hf O O O Hf O Hf O O O O O O O O Hf O O O O O O Hf Hf Hf O Hf O O O O O O O Sr Sr O Sr Sr O Sr O Sr Sr Sr Sr O Sr O Sr O O O O Sr", "tags": "111000101110100101011000000101000111100011001001010100101011011010010101222211222112211111121122212121211122111121112212211112222212212122211122111111111111111111111111", "positions_angstrom": [[9.573, 4.594, 11.11], [9.057, 4.872, 9.554], [4.438, 9.765, 9.659], [1.648, 9.165, 5.403], [3.771, 7.743, 5.026], [7.476, 1.032, 5.666], [10.494, 0.535, 13.924], [8.667, 5.42, 8.08], [5.513, 10.385, 15.418], [0.762, 0.413, 12.443], [5.748, 3.909, 10.736], [5.131, 8.196, 5.813], [10.164, 8.633, 11.508], [7.151, 5.95, 7.96], [3.136, 3.356, 6.969], [8.666, 3.429, 11.711], [9.757, 3.975, 6.057], [0.628, 3.992, 11.166], [4.71, 3.02, 6.941], [3.209, 2.903, 10.512], [1.892, 4.481, 9.006], [0.182, 9.459, 6.02], [2.316, 7.725, 5.722], [6.136, 0.165, 7.689], [9.752, 8.157, 5.682], [8.655, 4.036, 7.246], [6.038, 0.501, 6.129], [2.136, 9.383, 10.87], [9.465, 2.635, 5.252], [2.181, 4.234, 10.592], [4.958, 1.707, 6.003], [1.26, 6.576, 5.303], [10.224, 6.617, 5.867], [3.643, 8.768, 10.663], [0.776, 9.936, 14.836], [4.798, 2.811, 10.109], [4.001, 6.011, 14.457], [5.891, 5.716, 6.971], [1.317, 1.88, 8.27], [0.708, 3.971, 6.774], [5.86, 10.482, 9.364], [1.241, 5.882, 16.901], [0.189, 0.71, 8.429], [9.818, 6.382, 7.439], [8.57, 7.906, 13.484], [0.458, 9.828, 7.595], [9.933, 0.17, 5.304], [5.559, 1.366, 10.324], [9.016, 1.282, 6.02], [0.391, 2.053, 14.443], [6.062, 6.858, 5.797], [10.488, 0.32, 9.969], [9.345, 1.273, 7.641], [4.539, 5.926, 7.862], [3.558, 7.428, 9.716], [2.402, 7.455, 7.332], [0.646, 7.015, 13.433], [9.585, 5.311, 5.129], [0.623, 9.887, 11.187], [5.965, 1.037, 16.472], [4.741, 8.423, 7.383], [4.361, 8.376, 12.039], [4.449, 4.434, 14.726], [5.104, 2.772, 8.485], [9.828, 7.416, 12.632], [5.697, 9.625, 5.306], [1.774, 3.389, 7.84], [2.784, 5.338, 11.524], [5.662, 4.224, 6.371], [5.556, 0.565, 13.919], [3.788, 7.325, 8.139], [9.438, 6.029, 11.806], [4.421, 4.543, 24.535], [7.921, 9.795, 24.553], [6.171, 1.878, 23.438], [7.921, 0.763, 23.16], [2.728, 7.47, 21.41], [3.496, 3.54, 13.771], [6.173, 8.501, 24.922], [4.422, 3.29, 22.95], [7.925, 8.545, 22.967], [4.386, 7.644, 19.195], [2.936, 9.967, 20.829], [6.169, 5.69, 24.967], [6.168, 0.444, 24.974], [4.256, 2.586, 18.859], [6.183, 9.758, 20.717], [2.682, 6.412, 19.72], [4.475, 8.792, 20.959], [6.043, 6.141, 19.545], [6.144, 7.284, 21.335], [4.421, 0.762, 23.153], [9.908, 6.232, 19.663], [0.808, 3.278, 20.622], [4.421, 9.797, 24.55], [0.921, 0.764, 23.153], [0.921, 4.544, 24.54], [7.921, 3.077, 20.768], [4.423, 8.542, 22.966], [2.859, 3.294, 17.586], [7.92, 4.542, 24.538], [4.173, 5.169, 20.279], [2.671, 0.447, 24.971], [7.969, 6.954, 19.477], [9.969, 0.735, 17.193], [9.346, 4.431, 20.329], [2.673, 7.133, 23.447], [9.668, 3.251, 24.913], [9.749, 2.015, 21.172], [1.209, 5.226, 20.413], [4.51, 3.256, 20.759], [1.062, 9.128, 20.839], [9.674, 8.503, 24.923], [7.943, 8.64, 20.737], [9.71, 7.362, 21.334], [0.933, 2.98, 18.617], [7.922, 6.018, 23.155], [9.67, 1.881, 23.442], [6.091, 5.883, 17.646], [9.673, 7.134, 23.448], [2.673, 5.691, 24.968], [0.902, 10.474, 19.342], [2.187, 1.814, 16.519], [9.576, 9.861, 20.984], [2.639, 2.549, 21.193], [2.672, 3.251, 24.905], [0.916, 3.291, 22.956], [9.672, 0.446, 24.974], [2.671, 1.88, 23.436], [7.921, 3.291, 22.953], [6.484, 4.254, 20.005], [9.671, 5.691, 24.968], [0.923, 6.016, 23.154], [1.067, 7.713, 19.37], [0.922, 8.541, 22.966], [9.494, 0.551, 19.226], [0.921, 9.798, 24.549], [6.172, 7.133, 23.446], [6.17, 3.249, 24.907], [0.008, 2.537, 16.459], [6.107, 2.081, 21.301], [8.157, 9.637, 18.866], [4.422, 6.016, 23.149], [2.671, 8.503, 24.92], [8.005, 2.02, 19.089], [7.171, 9.994, 10.091], [1.166, 4.43, 16.086], [5.023, 5.778, 12.083], [6.972, 9.521, 12.576], [6.023, 4.27, 14.404], [2.554, 8.161, 14.044], [4.74, 7.324, 16.448], [6.437, 9.032, 15.487], [1.754, 9.92, 17.168], [1.807, 7.238, 16.235], [1.382, 4.71, 13.624], [7.766, 2.472, 9.698], [7.642, 2.567, 13.882], [8.807, 9.054, 15.758], [3.946, 9.807, 15.687], [6.032, 0.632, 18.799], [10.326, 6.043, 17.682], [6.646, 3.591, 17.064], [2.498, 5.412, 17.928], [4.229, 3.96, 16.284], [8.894, 0.344, 13.851], [8.771, 3.197, 15.985], [3.084, 1.304, 14.228]]}, "structure_after_r2SCAN": {"cell_angstrom": [10.5, 10.5, 30.0], "elements": "Si O O O O O Si Si Si O O Si O O O O Si O Si O O Si Si O O O Si O O Si O O Si Si O Si O Si O O Si Si Si O O O O O Si O O O O O O O O O Si O O O Si O Si O Si O O O Si O Hf Hf Hf O O O O O O O O O O O O Hf Hf Hf O O Hf Hf Hf O Hf Hf O Hf Hf O O O O O Hf O O O Hf Hf O Hf O O O Hf O Hf O O O O O O O O Hf O O O O O O Hf Hf Hf O Hf O O O O O O O Sr Sr O Sr Sr O Sr O Sr Sr Sr Sr O Sr O Sr O O O O Sr", "tags": "111000101110100101011000000101000111100011001001010100101011011010010101222211222112211111121122212121211122111121112212211112222212212122211122111111111111111111111111", "positions_angstrom": [[9.659, 4.705, 11.135], [9.083, 4.937, 9.574], [4.44, 9.856, 9.575], [1.648, 9.165, 5.403], [3.771, 7.743, 5.026], [7.476, 1.032, 5.666], [10.723, 0.826, 13.899], [8.667, 5.42, 8.08], [5.809, 10.793, 15.249], [0.904, 0.596, 12.384], [5.812, 3.948, 10.688], [5.131, 8.196, 5.813], [10.215, 8.785, 11.538], [7.151, 5.95, 7.96], [3.136, 3.356, 6.969], [8.737, 3.565, 11.752], [9.757, 3.975, 6.057], [0.701, 4.066, 11.163], [4.71, 3.02, 6.941], [3.254, 2.928, 10.526], [1.919, 4.491, 8.985], [0.182, 9.459, 6.02], [2.316, 7.725, 5.722], [6.136, 0.165, 7.689], [9.752, 8.157, 5.682], [8.655, 4.036, 7.246], [6.038, 0.501, 6.129], [2.185, 9.46, 10.853], [9.465, 2.635, 5.252], [2.242, 4.273, 10.563], [4.958, 1.707, 6.003], [1.26, 6.576, 5.303], [10.224, 6.617, 5.867], [3.695, 8.869, 10.613], [1.026, 10.25, 14.81], [4.844, 2.843, 10.105], [4.258, 6.404, 14.293], [5.891, 5.716, 6.971], [1.317, 1.88, 8.27], [0.708, 3.971, 6.774], [5.894, 10.53, 9.359], [1.634, 6.38, 16.788], [0.189, 0.71, 8.429], [9.818, 6.382, 7.439], [8.761, 8.025, 13.57], [0.458, 9.828, 7.595], [9.933, 0.17, 5.304], [5.602, 1.401, 10.334], [9.016, 1.282, 6.02], [0.684, 2.355, 14.335], [6.062, 6.858, 5.797], [10.493, 0.374, 9.974], [9.345, 1.273, 7.641], [4.539, 5.926, 7.862], [3.592, 7.498, 9.71], [2.402, 7.455, 7.332], [0.868, 7.241, 13.388], [9.585, 5.311, 5.129], [0.698, 10.011, 11.199], [6.386, 1.48, 16.201], [4.741, 8.423, 7.383], [4.47, 8.531, 11.962], [4.746, 4.862, 14.648], [5.104, 2.772, 8.485], [9.982, 7.554, 12.666], [5.697, 9.625, 5.306], [1.774, 3.389, 7.84], [2.89, 5.412, 11.415], [5.662, 4.224, 6.371], [5.796, 0.895, 13.717], [3.788, 7.325, 8.139], [9.621, 6.155, 11.822], [4.879, 5.249, 24.369], [8.379, 10.502, 24.388], [6.628, 2.585, 23.273], [8.379, 1.47, 22.995], [3.171, 8.119, 21.232], [3.783, 3.904, 13.766], [6.63, 9.207, 24.757], [4.88, 3.996, 22.784], [8.382, 9.251, 22.802], [4.81, 8.28, 19.007], [3.37, 10.614, 20.687], [6.626, 6.397, 24.802], [6.625, 1.151, 24.809], [4.684, 3.164, 18.726], [6.609, 10.425, 20.516], [3.131, 7.051, 19.554], [4.907, 9.453, 20.781], [6.489, 6.82, 19.371], [6.595, 7.962, 21.159], [4.879, 1.469, 22.987], [10.361, 6.889, 19.523], [1.238, 3.955, 20.51], [4.878, 10.504, 24.384], [1.378, 1.47, 22.988], [1.378, 5.251, 24.375], [8.361, 3.754, 20.596], [4.881, 9.249, 22.801], [3.22, 3.788, 17.49], [8.377, 5.249, 24.373], [4.64, 5.826, 20.119], [3.128, 1.153, 24.805], [8.429, 7.61, 19.333], [10.362, 1.265, 17.082], [9.799, 5.111, 20.221], [3.13, 7.839, 23.282], [10.125, 3.957, 24.748], [10.178, 2.683, 21.013], [1.658, 5.888, 20.269], [4.956, 3.914, 20.593], [1.49, 9.756, 20.685], [10.132, 9.21, 24.758], [8.374, 9.309, 20.575], [10.204, 8.062, 21.158], [1.314, 3.536, 18.514], [8.379, 6.725, 22.989], [10.128, 2.588, 23.277], [6.577, 6.59, 17.466], [10.13, 7.84, 23.283], [3.13, 6.398, 24.802], [1.34, 11.106, 19.21], [2.57, 2.32, 16.395], [10.0, 10.536, 20.852], [3.087, 3.236, 21.039], [3.13, 3.958, 24.74], [1.374, 3.997, 22.791], [10.13, 1.153, 24.809], [3.129, 2.586, 23.271], [8.378, 3.998, 22.788], [6.95, 4.917, 19.752], [10.128, 6.398, 24.803], [1.38, 6.722, 22.988], [1.531, 8.366, 19.162], [1.379, 9.248, 22.801], [9.944, 1.209, 19.125], [1.378, 10.504, 24.384], [6.629, 7.84, 23.281], [6.627, 3.955, 24.742], [0.369, 3.016, 16.326], [6.567, 2.782, 21.14], [8.604, 10.279, 18.714], [4.88, 6.722, 22.984], [3.129, 9.21, 24.755], [8.456, 2.683, 18.92], [7.212, 10.04, 10.077], [1.523, 4.92, 15.999], [5.147, 5.923, 11.952], [7.198, 9.659, 12.618], [6.302, 4.689, 14.263], [2.745, 8.509, 13.913], [4.995, 7.78, 16.276], [6.71, 9.426, 15.288], [2.1, 10.356, 17.075], [2.248, 7.716, 16.127], [1.609, 4.969, 13.543], [7.831, 2.482, 9.858], [7.75, 2.76, 13.983], [9.057, 9.343, 15.805], [4.255, 10.271, 15.598], [6.502, 1.278, 18.582], [10.712, 6.646, 17.524], [7.09, 4.321, 16.964], [2.867, 5.92, 17.834], [4.615, 4.532, 16.244], [9.128, 0.602, 13.868], [9.144, 3.694, 15.846], [3.342, 1.665, 14.121]]}, "run_times": ["melt and quench of 2 cells with the learned potential PET-MAD, 64 runs (168 atoms): 3,206 to 5,577 s each on 4 vCPUs (AMD EPYC, Intel Xeon).", "r²SCAN relaxation, 128 runs (168 atoms): 98 to 1,326 s each on 16 vCPUs (AMD EPYC, Intel Xeon).", "HSE06 single point, 4 runs (168 atoms): 426 to 1,154 s each on 16 vCPUs (AMD EPYC, Intel Xeon)."]}